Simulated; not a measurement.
{"formula": "Y3Sc3CoIn2", "space_group": "P-62m", "property": "orbital make-up of the electronic states", "method": {"name": "r²SCAN, with Löwdin's projections of the states", "program": "our DFT code", "known_error": "In our tests on 61 crystals, our DFT code and VASP agreed within 0.05 eV on a centre and 1 point on a share nine times in ten, but another choice of orbitals often changes a share by 10 to 60% of itself, and typically moves a centre by 0.1 eV, or by 0.3 for an early metal's d and 0.7 for a metal's p."}, "notes": ["Our DFT code projects the states on free atoms' orbitals, made orthogonal by Löwdin's method, and our own script averages over energy, so counts and shares are approximate.", "A shell's centre is the mean energy of the middle 80% of its filled states, over all its element's atoms, and its marks are the means around their 10% and 90% points. Its count includes its share of the bonds, so a formally empty shell has one too.", "Energies are from the Fermi level, and states are counted down to −12 eV, or −17 for Y 4d, Sc 3d, In 5s and In 5p. A shell may have gaps between its marks, so its centre is a mean and needn't be a level. Weight in a distant band can pull a mark far out, and the centre too.", "Densities of states are of both spins, and are converged to about 5%, except beside narrow peaks and in dips. Those at the Fermi level are averaged over about 0.1 eV, so beside a steep edge they take in its tail.", "The rest of the states lies in shells that aren't named, such as most elements' outer s, or in no orbital, as between the atoms. Most metals' empty p shells aren't projected on, so their neighbours' counts and shares take in part of that weight.", "The d shells of Y and Sc are wide enough to take in part of the neighbours' states, so their weight in the filled states and at the Fermi level can be too high.", "These states are calculated without spin–orbit coupling, which would split In 5p.", "The remaining notes are on the crystal's structure and ground state.", "r²SCAN puts the magnetic metals Cr, Fe and Co too low in energy beside many of their compounds, so one that has been made can seem unstable, most of all where that element is among its competing phases.", "r²SCAN can give a metal moments that are too large, or that the real one lacks, and can choose the wrong order."], "values": {"filled_shells": {"Y 4d": {"electrons_per_atom": 2.1, "centre_eV": -1.36, "lower_mark_eV": -4.2, "upper_mark_eV": -0.2}, "Sc 3d": {"electrons_per_atom": 1.7, "centre_eV": -1.21, "lower_mark_eV": -2.7, "upper_mark_eV": -0.2}, "Co 3d": {"electrons_per_atom": 7.9, "centre_eV": -1.57, "lower_mark_eV": -2.2, "upper_mark_eV": -0.8}, "In 5s": {"electrons_per_atom": 1.2, "centre_eV": -5.59, "lower_mark_eV": -6.7, "upper_mark_eV": -3.2}, "In 5p": {"electrons_per_atom": 2.7, "centre_eV": -1.55, "lower_mark_eV": -3.5, "upper_mark_eV": -0.4}}, "states_at_the_fermi_level_per_eV_per_atom": 0.66, "mean_states_per_eV_per_atom_in_ranges_from_the_fermi_level": {"−1.5 to 0 eV": 1.08, "−0.3 to 0 eV": 0.99, "0 to 0.3 eV": 0.71, "0 to 1.5 eV": 0.97}, "shares_at_the_fermi_level_percent": {"Y 4d": 36, "Sc 3d": 30, "In 5p": 13, "Co 3d": 5, "In 5s": 1, "the rest": 14}, "states_at_the_fermi_level_per_eV_per_atom_of_its_element": {"Y 4d": 0.72, "Sc 3d": 0.61, "Co 3d": 0.33, "In 5s": 0.015, "In 5p": 0.39}}, "structure": {"cell": {"a": 8.333, "c": 3.735}, "sites": [["Y", "3f", 0.3936, 0, 0], ["Sc", "3g", 0.7728, 0, 0.5], ["Co", "1a", 0, 0, 0], ["In", "2d", "1/3", "2/3", 0.5]], "relaxed_in": "r²SCAN", "starting_structure": "a calculated one from the Alexandria database"}, "ground_state": {"method": "r²SCAN", "program": "our DFT code", "energy_above_hull_meV_per_atom": 32, "magnetic_order": "ferromagnetic"}, "notes_on_the_results": {"notes": ["Within 1.5 eV of the Fermi level the density of states, per eV and atom and averaged over about 0.1 eV, is highest (1.68) at −1.20 eV. It stays above half of that from −1.38 to −0.12 eV. Within 1.5 eV of the Fermi level it is lowest (0.65) at +0.10 eV."]}, "run_times": {"this_property": ["Our DFT code, r²SCAN single point with density of states (9 atoms, 250 k-points, 1,458-point k-mesh for the density of states, spin-polarised): 3.1 min on 16 vCPUs (AMD EPYC)."]}}